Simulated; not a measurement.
{"formula": "CaY2SnO6", "space_group": "R3", "property": "large polarons", "method": {"name": "r²SCAN, by Fröhlich's model and Feynman's solution of it, from the band masses, the Born charges and the vibrations at Γ", "program": "dft", "known_error": "In our tests on six simple semiconductors and halides, the electrons' coupling lay within 20% of the value that follows from measurements in five (listed by Devreese, arXiv:cond-mat/0004497) and was half of it in CuCl (whose measured phonon we took from memory), and holes, edges of d or f bands and compounds of Pb, Bi or Po weren't tested."}, "notes": ["Spin–orbit coupling is left out. Where an edge is made of the levels of Sn, other than s levels, it can change that carrier's mass severalfold, and the other values change with the mass.", "Masses are in electron masses, at the polar phonons' energy from each band edge, and α is the Fröhlich coupling. The model leaves out short-range forces, which can trap a carrier whatever its α.", "Here k is in the reciprocal vectors of the cell that is given.", "The remaining notes are on the crystal's structure and ground state.", "The gap in r²SCAN is typically 20 to 30% too narrow, by our tests."], "structure": {"cell": {"a": 5.678, "c": 14.918}, "sites": [["Ca", "3a", 0, 0, 0], ["Y", "3a", 0, 0, 0.2184], ["Y", "3a", 0, 0, 0.7219], ["Sn", "3a", 0, 0, 0.5111], ["O", "9b", 0.0051, 0.3704, 0.7792], ["O", "9b", 0.0553, 0.6689, 0.2723]], "relaxed_in": "r²SCAN", "starting_structure": "a calculated one from the Alexandria database"}, "values": {"electron_frohlich_coupling": 1.83, "electron_polaron_binding_meV": 135, "electron_polaron_mass_m_e": 0.7, "hole_frohlich_coupling": null, "hole_polaron_binding_meV": null, "hole_polaron_mass_m_e": null, "mean_longitudinal_polar_phonon_meV": 72}, "ground_state": {"method": "r²SCAN", "program": "dft", "energy_above_hull_meV_per_atom": 58, "magnetic_order": "none"}, "notes_on_the_results": {"notes": ["ε∞ is 3.76 and ε₀ is 12.6, and 1/ε∞ − 1/ε₀, as a mean over directions, is 0.187. The longitudinal polar modes that screen most lie between 50 and 80 meV.", "Electrons, at Γ: the conductivity mass is 0.50, and α uses ⟨√m⟩² = 0.50. Summed over the polar modes, α is 1.83, and with a mean phonon of 72 meV the length √(ħ/2mω) is 10.3 Å. The polaron is bound by 135 meV, and its mass is 0.70.", "Holes, at the zone-boundary point k = (0.5, 0, 0.5): the conductivity mass is 2.9, and α uses ⟨√m⟩² = 3.8. Summed over the polar modes, α is 5.07, and with a mean phonon of 72 meV the length √(ħ/2mω) is 3.7 Å. The polaron is bound by 392 meV, and its mass is 18. With the band's anisotropy, the coupling is taken to add to the polaron's mass as α = 5.82 would in a round band. By direction and band, the masses run from about 1.9 to 9.4 or more, so one mass stands for them only roughly. The polaron's mass is unsure, since at so strong a coupling it rises steeply with any error in α, and the carrier may trap itself. None of these numbers for the holes counts as a value, since in r²SCAN another valley at the zone-boundary point k = (0, 0.5, 1), or a flat stretch of the band, lies within 0.05 eV of their edge, and the model leaves that out."]}, "run_times": {"this_property": ["r²SCAN DFPT Γ-point phonons, permittivity and Born charges with their ground state (10 atoms, 4×4×4 k-mesh, further k-points of its own for the field's response): 22 s on 16 vCPUs (Intel Xeon).", "r²SCAN single point with band energies, 4 runs (10 atoms, 4×4×4 k-mesh): from 5 s (bands at 9 k-points) to 18 s (bands at 77 k-points) on 4 vCPUs, summing to 41 s.", "r²SCAN single point with band energies (10 atoms, 4×4×4 k-mesh, bands at 189 k-points): 8 s on 16 vCPUs (AMD EPYC).", "Together these used 11 vCPU-minutes."]}}